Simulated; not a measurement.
{"formula": "CsTlSeO4", "space_group": "I-4", "property": "refractive index and optical absorption", "method": {"name": "r²SCAN+rVV10 by independent particles, moved to HSE06's gap, without excitons, local fields, phonons or spin–orbit coupling", "program": "dft", "known_error": "In our tests on 54 crystals with direct gaps over 1.2 eV, it missed the refractive index measured below the gap by 3% on average, while Abbe numbers were about a quarter too high, and absorption near the edge was often only half the measured."}, "notes": ["If p, d or f levels of Tl form a band edge, spin–orbit coupling mixes them, which can brighten a weak or forbidden transition, though not one that parity forbids.", "The onsets share the error of HSE06's gap. In our tests on 56 compounds of Tl, Pb or Bi, HSE06 without spin–orbit coupling missed the measured gap by 0.5 eV on average, and was usually too wide.", "Coordinates of k are in the reciprocal axes of the conventional cell.", "The remaining notes are on the crystal's structure and ground state.", "The gap in r²SCAN+rVV10 is typically 20 to 30% too narrow, by our tests.", "With spin–orbit coupling a gap in r²SCAN+rVV10 is usually too narrow, so it needn't be nearer the real one than the gap without."], "caution": "Some of these results are doubtful; see the notes after them.", "structure": {"cell": {"a": 6.63, "c": 8.646}, "sites": [["Cs", "2a", 0, 0, 0], ["Tl", "2b", 0, 0, 0.5], ["Se", "2c", 0, 0.5, 0.25], ["O", "8g", 0.1232, 0.3353, 0.3578]], "relaxed_in": "r²SCAN+rVV10", "starting_structure": "a calculated one from the Alexandria database"}, "values": {"refractive_index_at_long_wavelengths": 1.64, "electronic_permittivity": 2.7, "refractive_index_at_589_nm": 1.67, "refractive_index_at_589_nm_by_polarisation": {"across c": 1.68, "along c": 1.66}, "birefringence_at_long_wavelengths": 0.021, "birefringence_at_589_nm": 0.022, "abbe_number": 30, "onset_of_direct_absorption_at_1_per_μm_eV": 5.32, "onset_above_band_gap_eV": 0.04, "onset_of_direct_absorption_at_10_per_μm_eV": 5.32, "direct_absorption_at_589_nm_per_μm": 0, "efficiency_of_an_ideal_solar_cell_0.5_μm_thick_by_direct_absorption_percent": 0.0}, "ground_state": {"method": "r²SCAN+rVV10", "program": "dft", "energy_above_hull_meV_per_atom": 107, "magnetic_order": "none"}, "notes_on_the_results": {"notes": ["Every transition is moved up by 0.88 eV, which makes the least direct gap 5.32 eV, as in HSE06. The band gap in HSE06 is 5.28 eV, and without phonons nothing is absorbed between the two.", "The transition across r²SCAN+rVV10's least direct gap, at the zone-boundary point k = (0.5, 0, 0.5), is weak: its Kane energy 2|p|²/m is 0.96 eV, as a mean over polarisations (0.80 across c and 1.3 along c). The first transition at that point whose mean Kane energy is 1 eV or more lies 1.24 eV higher. But absorption is strong just above that gap, so the transition across the least direct gap doesn't describe the edge.", "Up to 12 eV, the mean ε₂, smoothed by 0.1 eV, has 5 peaks, of which the lowest in energy and the most prominent are 3.7 at 5.5 eV, 3.5 at 6.6 eV, 3.8 at 7.3 eV and 2.1 at 9.4 eV.", "Spin–orbit coupling, which is left out, narrows the least direct gap by 0.26 eV, and may move the onsets by as much."]}, "run_times": {"this_property": ["HSE06 single point with band energies (7 atoms, 3×3×3 k-mesh, bands at 7 k-points): 19 s on 16 vCPUs (Intel Xeon).", "r²SCAN+rVV10 single point with independent-particle optics (7 atoms, 108 k-points, 66 bands, k·p interpolation between the k-points): 63 s on 4 vCPUs (Intel Xeon).", "r²SCAN+rVV10 single point with independent-particle optics (7 atoms, 108 k-points, 1 k-point for the optics, 18 empty bands): 39 s on 4 vCPUs (Intel Xeon).", "Together these used 12 vCPU-minutes."]}}